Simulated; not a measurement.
{"formula": "KPbRhCl6", "space_group": "P-31c", "property": "orbital make-up of the electronic states", "method": {"name": "r²SCAN+rVV10, with Löwdin's projections of the states", "program": "our DFT code", "known_error": "In our tests on 61 crystals, our DFT code and VASP agreed within 0.05 eV on a centre and 1 point on a share nine times in ten, but another choice of orbitals often changes a share by 10 to 60% of itself, and typically moves a centre by 0.1 eV, or by 0.3 for an early metal's d and 0.7 for a metal's p."}, "notes": ["Our DFT code projects the states on free atoms' orbitals, made orthogonal by Löwdin's method, and our own script averages over energy, so counts and shares are approximate.", "A shell's centre is the mean energy of the middle 80% of its filled states, over all its element's atoms, and its marks are the means around their 10% and 90% points. Its count includes its share of the bonds, so a formally empty shell has one too.", "Energies are from the valence-band top, and states are counted down to −12 eV, or −17 for K 3p, Pb 6s, Pb 6p and Cl 3p. A shell may have gaps between its marks, so its centre is a mean and needn't be a level. Weight in a distant band can pull a mark far out, and the centre too.", "The shares of the highest filled and the lowest empty state are means over any states that are degenerate with them. Those within 0.3 eV can differ, since a flatter band nearby can outweigh that state.", "The rest of the states lies in shells that aren't named, such as most elements' outer s, or in no orbital, as between the atoms. Most metals' empty p shells aren't projected on, so their neighbours' counts and shares take in part of that weight.", "These states are calculated without spin–orbit coupling, which would split Pb 6p.", "The remaining notes are on the crystal's structure and ground state.", "In our tests on compounds of Rh, Ir, Pd, Pt or Au with oxygen or a halogen, the gap in r²SCAN+rVV10 was typically 30 to 50% narrower than HSE06's, which may itself be too wide."], "structure": {"cell": {"a": 6.994, "c": 12.025}, "sites": [["K", "2b", 0, 0, 0], ["Pb", "2c", "1/3", "2/3", 0.25], ["Rh", "2d", "2/3", "1/3", 0.25], ["Cl", "12i", 0.0584, 0.3974, 0.6349]], "relaxed_in": "r²SCAN+rVV10", "starting_structure": "a calculated one from the Alexandria database"}, "values": {"filled_shells": {"K 3p": {"electrons_per_atom": 6.0, "centre_eV": -12.35, "lower_mark_eV": -12.4, "upper_mark_eV": -12.3}, "Pb 6s": {"electrons_per_atom": 2.0, "centre_eV": -6.5, "lower_mark_eV": -7.8, "upper_mark_eV": -0.9}, "Pb 6p": {"electrons_per_atom": 1.2, "centre_eV": null, "lower_mark_eV": null, "upper_mark_eV": -1.6}, "Rh 4d": {"electrons_per_atom": 7.6, "centre_eV": -2.24, "lower_mark_eV": -4.5, "upper_mark_eV": -0.2}, "Cl 3p": {"electrons_per_atom": 5.4, "centre_eV": -2.64, "lower_mark_eV": -4.4, "upper_mark_eV": -1.0}}, "shares_within_0.3_eV_of_the_valence_band_top_percent": {"Cl 3p": 47, "Rh 4d": 44, "Pb 6s": 7, "the rest": 1}, "shares_within_0.3_eV_of_the_conduction_band_bottom_percent": {"Rh 4d": 50, "Cl 3p": 40, "Pb 6p": 3, "the rest": 7}, "shares_of_the_highest_filled_state_percent": {"Cl 3p": 47, "Rh 4d": 45, "Pb 6s": 7, "the rest": 1}, "shares_of_the_lowest_empty_state_percent": {"Rh 4d": 50, "Cl 3p": 35, "Pb 6p": 6, "the rest": 9}}, "ground_state": {"method": "r²SCAN+rVV10", "program": "our DFT code", "energy_above_hull_meV_per_atom": 66, "magnetic_order": "none"}, "notes_on_the_results": {"notes": ["Part of Pb 6p lies far down, among the s bands, which pull its lower mark down to −14.9 eV, and can pull its centre too, which comes out at −4.79 eV, so neither is given as a value.", "The highest energy at which K 3p holds most of the states is −12.32 eV, and the next band begins 4.85 eV above that."]}, "run_times": {"this_property": ["Our DFT code, r²SCAN+rVV10 single point with density of states (18 atoms, 48 k-points, 405-point k-mesh for the density of states): 23 s on 16 vCPUs (Intel Xeon)."]}}